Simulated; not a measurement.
{"material": "Sb(0001) on GeO₂(110) (rutile structure)", "family": "metal films on oxides and halides", "design": {"metal": "Sb(0001)", "substrate": "r-GeO2(110)"}, "interface": "Sb(0001) on GeO₂(110) (rutile structure)", "metal_structure": "α-arsenic", "model": "A clean film on a clean face, at 0 K. It is strained to a common cell with at least six of its atoms to a layer, and never to a smaller one or a multiple of that, even where the two lattices match, so it usually meets the face at many different sites. The work of adhesion is the work to part them, or twice the metal's surface energy if that is less. The contact angle follows from it by the Young–Dupré equation.", "method": "r²SCAN+rVV10 with PAW at 450 eV, in the DFT code. The learned potential PET-MAD searched for the face's reconstruction and the film's placing, and DFT relaxed the lowest that it found, with the ceramic's lower half held and the film's outer layers rigid. There is no dipole correction. The ceramic's surface energy is the mean for slabs of six and of seven layers, which give 1.44 and 1.45 J/m², by r²SCAN+rVV10, with its own PAW datasets and a smooth cutoff centred on 540 eV. Those two had every atom free, 0.05 eV of smearing and a dipole correction. Each material's crystal, the ceramic's surface energy, the metal's and an insulator's band edges were calculated once beforehand, and aren't among this design's timed runs. The crystals and edges are from the DFT code, and a surface energy whose method isn't given above is from the DFT code.", "check_against_measurements": {"summary": "The work of adhesion was compared with published wetting, mostly read at second hand (Harding 1970, Ogino 1973, Li 1992, Gladkikh 2015, and others). Nearly all is of liquid drops, whose works were divided by 0.78, the median ratio of the liquids' measured tensions to the calculated surface energies. On 46 pairs, changes were 0.73 J/m² off, against 0.84 for predicting none, but changes of substrate alone were no better than predicting none, and Fe, Co and Ni on silica came out about 1 J/m² too low. So the least change is supported only for a change of metal. A single contact angle, fitted to all pairs, does better, at 0.60. Pairs that reacted in the laboratory were left out, though some are allowed here, such as Ti on MgO. The angle was not scored, and the height and the barrier are unchecked. Three pairs that were found later, on Y₂O₃ and BaTiO₃, were missed by 0.4 to 0.6 J/m², and leave those figures nearly as they are. Only 16 of the listed crystals were compared, so the rest are unchecked, as are films of Sb, Bi and compounds.", "properties": {"work of adhesion": {"bar": "missed, with an error in a change of 0.73 J/m² where at most 0.45 was allowed, and 73% of signs right where 80% were needed", "least_change_taken_as_resolved": "0.8 J/m²"}}, "failed": {"a work of adhesion's change between two substrates": "an error in a change of 0.68 J/m², against a bar of 0.45 and 0.60 for predicting no change"}}, "warnings": ["A barrier below about 1 eV may be no barrier at all, since r²SCAN's Fermi level stops near its own conduction edge, which lies up to 0.8 eV below HSE06's."], "caution": "Some of these results are doubtful; see the notes after them.", "work_of_adhesion_J_per_m2": 0.44, "work_to_part_J_per_m2": 0.44, "work_to_part_before_sides_relax_J_per_m2": 0.48, "work_to_part_by_PET_MAD_J_per_m2": 0.22, "given_back_as_sides_relax_J_per_m2": {"film": 0.02, "ceramic": 0.02}, "contact_angle_degrees": 63, "metal_surface_energy_J_per_m2": 0.3, "ceramic_surface_energy_mean_of_both_faces_J_per_m2": 1.44, "first_layer_above_highest_ceramic_atom_angstrom": 2.48, "first_layer_to_nearest_ceramic_atom": {"Sb–O": {"least_angstrom": 2.71, "mean_angstrom": 3.16, "film_atoms": 8, "film_atoms_near_the_least": 4, "near_means_within_angstrom": 0.35}, "Sb–Ge": {"least_angstrom": 3.74, "mean_angstrom": 3.88, "film_atoms": 8, "film_atoms_near_the_least": 8, "near_means_within_angstrom": 0.35}}, "in_the_top_angstrom_of_a_cell_of_the_bare_face": "1 O", "area_angstrom2": 124.9, "film_principal_strains": [0.0125, -0.0495], "angle_as_laid_between_film_shortest_in_plane_bond_and_face_shortest_repeat_degrees": 10.2, "k_mesh": [3, 2, 1], "electron_barrier_with_HSE06_edges_eV": 0.07, "ceramic_HSE06_gap_on_its_mesh_eV": 3.82, "barrier_range_over_the_middle_atoms_eV": 2.05, "barrier_definition": "The bulk's HSE06 conduction edge, lined up on the electrostatic potential at the slab's middle atoms, less the slab's r²SCAN+rVV10 Fermi level. The range is the span of those atoms' line-ups. That span is between single sites of a thin, relaxed slab, and isn't the mean's error. In 173 test designs the innermost atoms alone moved the mean by at most about 0.25 eV.", "bulk_HSE06_and_r2SCAN_edges_seconds_on_16_CPUs": 10, "crystals": ["Sb is indexed in R-3m, with a = 4.328 Å, c = 11.344 Å, as DFT relaxed it. It started from the Crystallography Open Database's entry 9009655, which PET-MAD relaxed first."], "structure_relaxed_by_PET_MAD": {"cell_angstrom": [[-6.219, -5.737, 0.0], [12.438, -8.606, 0.0], [0.0, 0.0, 31.849]], "elements": ["O", "O", "O", "O", "O", "O", "O", "Ge", "Ge", "Ge", "Ge", "Ge", "Ge", "Ge", "O", "O", "O", "O", "O", "O", "O", "O", "O", "O", "O", "O", "O", "O", "Ge", "Ge", "Ge", "Ge", "Ge", "Ge", "Ge", "O", "O", "O", "O", "O", "O", "O", "O", "O", "O", "O", "O", "O", "O", "Ge", "Ge", "Ge", "Ge", "Ge", "Ge", "Ge", "O", "O", "O", "O", "O", "O", "O", "O", "O", "O", "O", "O", "O", "O", "Ge", "Ge", "Ge", "Ge", "Ge", "Ge", "Ge", "O", "O", "O", "O", "O", "O", "O", "O", "O", "O", "O", "O", "O", "O", "Ge", "Ge", "Ge", "Ge", "Ge", "Ge", "Ge", "O", "O", "O", "O", "O", "O", "O", "O", "O", "O", "O", "O", "O", "O", "Ge", "Ge", "Ge", "Ge", "Ge", "Ge", "Ge", "O", "O", "O", "O", "O", "O", "O", "Sb", "Sb", "Sb", "Sb", "Sb", "Sb", "Sb", "Sb", "Sb", "Sb", "Sb", "Sb", "Sb", "Sb", "Sb", "Sb", "Sb", "Sb", "Sb", "Sb", "Sb", "Sb", "Sb", "Sb", "Sb", "Sb", "Sb", "Sb", "Sb", "Sb", "Sb", "Sb", "Sb", "Sb", "Sb", "Sb", "Sb", "Sb", "Sb", "Sb", "Sb", "Sb", "Sb", "Sb", "Sb", "Sb", "Sb", "Sb"], "positions_angstrom": [[3.11, -11.475, 5.5], [3.11, -8.607, 5.5], [3.11, -2.87, 5.5], [3.11, -5.738, 5.5], [-3.109, -5.738, 5.5], [-3.109, -2.87, 5.5], [9.329, -8.607, 5.5], [3.11, -10.041, 6.576], [3.11, -7.172, 6.576], [-3.109, -7.172, 6.576], [3.11, -4.304, 6.576], [-3.109, -4.304, 6.576], [9.329, -10.041, 6.576], [9.329, -7.172, 6.576], [1.153, -10.041, 6.584], [1.153, -7.172, 6.584], [1.153, -1.435, 6.584], [1.153, -4.303, 6.584], [7.372, -12.909, 6.584], [7.372, -10.041, 6.584], [7.372, -7.172, 6.584], [5.067, -10.041, 6.583], [5.067, -7.172, 6.583], [-1.152, -7.172, 6.583], [5.067, -4.303, 6.583], [-1.152, -4.303, 6.583], [-1.152, -1.435, 6.583], [5.067, -12.909, 6.583], [6.219, -11.475, 6.834], [6.219, -8.606, 6.834], [0.0, -8.606, 6.834], [6.219, -5.738, 6.834], [0.0, -5.738, 6.834], [0.0, -2.869, 6.834], [0.0, -0.0, 6.834], [3.11, -11.475, 7.942], [3.11, -8.606, 7.942], [3.11, -2.869, 7.942], [3.11, -5.738, 7.942], [-3.11, -5.738, 7.942], [-3.11, -2.869, 7.942], [9.329, -8.606, 7.942], [6.219, -11.475, 8.642], [6.219, -8.606, 8.642], [-0.0, -8.606, 8.642], [6.219, -5.737, 8.642], [-0.0, -5.737, 8.642], [-0.0, -2.869, 8.642], [-0.0, -0.0, 8.642], [6.219, -10.04, 9.844], [6.219, -7.172, 9.844], [-0.0, -7.172, 9.844], [6.219, -4.303, 9.844], [-0.0, -4.303, 9.844], [-0.0, -1.434, 9.844], [6.219, -12.909, 9.844], [4.318, -10.04, 9.844], [4.318, -7.172, 9.844], [-1.901, -7.172, 9.844], [4.318, -4.303, 9.844], [-1.901, -4.303, 9.844], [10.537, -10.04, 9.844], [4.318, -12.909, 9.844], [1.901, -10.04, 9.844], [1.901, -7.172, 9.844], [1.901, -1.434, 9.844], [1.901, -4.303, 9.844], [-4.318, -4.303, 9.844], [8.12, -10.04, 9.844], [8.12, -7.172, 9.844], [3.11, -11.474, 9.844], [3.11, -8.606, 9.844], [3.11, -2.869, 9.844], [3.11, -5.737, 9.844], [-3.11, -5.737, 9.844], [-3.11, -2.869, 9.844], [9.329, -8.606, 9.844], [6.221, -11.473, 11.06], [6.221, -8.605, 11.063], [-0.001, -8.607, 11.064], [6.219, -5.737, 11.062], [-0.001, -5.738, 11.059], [-0.0, -2.868, 11.064], [0.001, 0.0, 11.063], [3.107, -11.473, 11.78], [3.109, -8.606, 11.775], [3.11, -2.87, 11.782], [3.111, -5.737, 11.779], [-3.11, -5.74, 11.77], [-3.11, -2.863, 11.771], [9.328, -8.604, 11.782], [3.111, -10.038, 13.109], [3.107, -7.175, 13.106], [-3.112, -7.18, 13.105], [3.107, -4.305, 13.118], [-3.109, -4.3, 13.083], [9.332, -10.032, 13.11], [9.332, -7.17, 13.117], [1.151, -10.042, 13.149], [1.151, -7.172, 13.132], [1.155, -1.433, 13.139], [1.153, -4.306, 13.138], [7.374, -12.902, 13.133], [7.374, -10.039, 13.149], [7.374, -7.168, 13.147], [5.069, -10.037, 13.138], [5.068, -7.17, 13.147], [-1.155, -7.172, 13.148], [5.064, -4.306, 13.148], [-1.154, -4.308, 13.132], [-1.15, -1.431, 13.145], [5.068, -12.906, 13.139], [6.218, -11.473, 12.858], [6.222, -8.604, 12.863], [-0.002, -8.608, 12.866], [6.218, -5.738, 12.86], [-0.0, -5.74, 12.858], [-0.001, -2.87, 12.868], [0.002, 0.002, 12.865], [3.127, -11.469, 14.224], [3.108, -8.604, 14.22], [3.108, -2.868, 14.232], [3.099, -5.744, 14.223], [-3.116, -5.731, 14.203], [-3.099, -2.873, 14.208], [9.33, -8.604, 14.231], [0.99, -7.82, 17.009], [-2.057, -10.651, 16.973], [1.775, -12.139, 16.973], [5.661, -13.541, 17.058], [9.592, -15.028, 16.951], [-1.312, -14.99, 17.01], [2.55, -16.388, 16.949], [6.449, -17.824, 16.996], [2.52, -9.76, 18.505], [-0.589, -12.614, 18.552], [3.28, -14.046, 18.55], [7.225, -15.479, 18.541], [-1.353, -8.311, 18.586], [6.434, -11.166, 18.567], [4.061, -18.352, 18.486], [-4.445, -11.161, 18.486], [-0.683, -5.997, 21.057], [-3.792, -8.866, 21.057], [0.095, -10.3, 21.057], [3.982, -11.735, 21.057], [7.869, -13.169, 21.057], [-3.015, -13.169, 21.057], [0.872, -14.603, 21.057], [4.759, -16.038, 21.057], [0.872, -7.91, 22.567], [-2.238, -10.778, 22.567], [1.649, -12.213, 22.567], [5.536, -13.647, 22.567], [9.423, -15.081, 22.567], [-1.46, -15.081, 22.567], [2.427, -16.516, 22.567], [6.314, -17.95, 22.567], [2.427, -9.822, 24.838], [-0.683, -12.691, 24.838], [3.204, -14.125, 24.838], [7.091, -15.56, 24.838], [-1.46, -8.388, 24.838], [6.314, -11.257, 24.838], [3.982, -18.428, 24.838], [-4.57, -11.257, 24.838], [-0.683, -5.997, 26.348], [-3.792, -8.866, 26.348], [0.095, -10.3, 26.348], [3.982, -11.735, 26.348], [7.869, -13.169, 26.348], [-3.015, -13.169, 26.348], [0.872, -14.603, 26.348], [4.759, -16.038, 26.348]]}, "structure_relaxed_by_DFT": {"cell_angstrom": [[-6.219, -5.737, 0.0], [12.438, -8.606, 0.0], [0.0, 0.0, 31.849]], "elements": ["O", "O", "O", "O", "O", "O", "O", "Ge", "Ge", "Ge", "Ge", "Ge", "Ge", "Ge", "O", "O", "O", "O", "O", "O", "O", "O", "O", "O", "O", "O", "O", "O", "Ge", "Ge", "Ge", "Ge", "Ge", "Ge", "Ge", "O", "O", "O", "O", "O", "O", "O", "O", "O", "O", "O", "O", "O", "O", "Ge", "Ge", "Ge", "Ge", "Ge", "Ge", "Ge", "O", "O", "O", "O", "O", "O", "O", "O", "O", "O", "O", "O", "O", "O", "Ge", "Ge", "Ge", "Ge", "Ge", "Ge", "Ge", "O", "O", "O", "O", "O", "O", "O", "O", "O", "O", "O", "O", "O", "O", "Ge", "Ge", "Ge", "Ge", "Ge", "Ge", "Ge", "O", "O", "O", "O", "O", "O", "O", "O", "O", "O", "O", "O", "O", "O", "Ge", "Ge", "Ge", "Ge", "Ge", "Ge", "Ge", "O", "O", "O", "O", "O", "O", "O", "Sb", "Sb", "Sb", "Sb", "Sb", "Sb", "Sb", "Sb", "Sb", "Sb", "Sb", "Sb", "Sb", "Sb", "Sb", "Sb", "Sb", "Sb", "Sb", "Sb", "Sb", "Sb", "Sb", "Sb", "Sb", "Sb", "Sb", "Sb", "Sb", "Sb", "Sb", "Sb", "Sb", "Sb", "Sb", "Sb", "Sb", "Sb", "Sb", "Sb", "Sb", "Sb", "Sb", "Sb", "Sb", "Sb", "Sb", "Sb"], "positions_angstrom": [[3.11, -11.475, 5.5], [3.11, -8.607, 5.5], [3.11, -2.87, 5.5], [3.11, -5.738, 5.5], [-3.109, -5.738, 5.5], [-3.109, -2.87, 5.5], [9.329, -8.607, 5.5], [3.11, -10.041, 6.576], [3.11, -7.172, 6.576], [-3.109, -7.172, 6.576], [3.11, -4.304, 6.576], [-3.109, -4.304, 6.576], [9.329, -10.041, 6.576], [9.329, -7.172, 6.576], [1.153, -10.041, 6.584], [1.153, -7.172, 6.584], [1.153, -1.435, 6.584], [1.153, -4.303, 6.584], [7.372, -12.909, 6.584], [7.372, -10.041, 6.584], [7.372, -7.172, 6.584], [5.067, -10.041, 6.583], [5.067, -7.172, 6.583], [-1.152, -7.172, 6.583], [5.067, -4.303, 6.583], [-1.152, -4.303, 6.583], [-1.152, -1.435, 6.583], [5.067, -12.909, 6.583], [6.219, -11.475, 6.834], [6.219, -8.606, 6.834], [0.0, -8.606, 6.834], [6.219, -5.738, 6.834], [0.0, -5.738, 6.834], [0.0, -2.869, 6.834], [0.0, -0.0, 6.834], [3.11, -11.475, 7.942], [3.11, -8.606, 7.942], [3.11, -2.869, 7.942], [3.11, -5.738, 7.942], [-3.11, -5.738, 7.942], [-3.11, -2.869, 7.942], [9.329, -8.606, 7.942], [6.219, -11.475, 8.642], [6.219, -8.606, 8.642], [0.0, -8.606, 8.642], [6.219, -5.737, 8.642], [0.0, -5.737, 8.642], [0.0, -2.869, 8.642], [0.0, -0.0, 8.642], [6.219, -10.04, 9.844], [6.219, -7.172, 9.844], [0.0, -7.172, 9.844], [6.219, -4.303, 9.844], [0.0, -4.303, 9.844], [0.0, -1.434, 9.844], [6.219, -12.909, 9.844], [4.318, -10.04, 9.844], [4.318, -7.172, 9.844], [-1.901, -7.172, 9.844], [4.318, -4.303, 9.844], [-1.901, -4.303, 9.844], [10.537, -10.04, 9.844], [4.318, -12.909, 9.844], [1.901, -10.04, 9.844], [1.901, -7.172, 9.844], [1.901, -1.434, 9.844], [1.901, -4.303, 9.844], [-4.318, -4.303, 9.844], [8.12, -10.04, 9.844], [8.12, -7.172, 9.844], [3.11, -11.474, 9.844], [3.11, -8.606, 9.844], [3.11, -2.869, 9.844], [3.11, -5.737, 9.844], [-3.11, -5.737, 9.844], [-3.11, -2.869, 9.844], [9.329, -8.606, 9.844], [6.224, -11.471, 11.044], [6.221, -8.604, 11.053], [-0.004, -8.609, 11.055], [6.218, -5.737, 11.05], [-0.004, -5.74, 11.04], [-0.001, -2.869, 11.058], [0.004, 0.002, 11.052], [3.102, -11.473, 11.758], [3.113, -8.607, 11.756], [3.114, -2.869, 11.758], [3.122, -5.737, 11.756], [-3.11, -5.741, 11.747], [-3.113, -2.864, 11.746], [9.326, -8.606, 11.754], [3.112, -10.037, 13.097], [3.107, -7.174, 13.09], [-3.115, -7.181, 13.086], [3.104, -4.305, 13.098], [-3.108, -4.299, 13.063], [9.337, -10.028, 13.085], [9.336, -7.167, 13.097], [1.162, -10.045, 13.119], [1.164, -7.17, 13.071], [1.162, -1.432, 13.109], [1.164, -4.315, 13.085], [7.38, -12.895, 13.107], [7.382, -10.042, 13.12], [7.386, -7.168, 13.104], [5.058, -10.038, 13.088], [5.061, -7.169, 13.124], [-1.162, -7.168, 13.121], [5.056, -4.307, 13.114], [-1.162, -4.318, 13.092], [-1.162, -1.428, 13.104], [5.056, -12.9, 13.075], [6.217, -11.47, 12.855], [6.224, -8.603, 12.875], [-0.0, -8.607, 12.881], [6.22, -5.737, 12.867], [0.002, -5.741, 12.85], [-0.001, -2.872, 12.892], [0.002, 0.005, 12.876], [3.143, -11.469, 14.206], [3.101, -8.602, 14.203], [3.102, -2.871, 14.208], [3.086, -5.745, 14.202], [-3.13, -5.728, 14.176], [-3.082, -2.872, 14.178], [9.332, -8.601, 14.202], [0.893, -7.84, 16.632], [-2.001, -10.642, 16.735], [1.693, -12.142, 16.685], [5.676, -13.503, 16.684], [9.634, -15.025, 16.778], [-1.263, -14.943, 16.69], [2.517, -16.378, 16.752], [6.399, -17.776, 16.583], [2.519, -9.727, 18.106], [-0.604, -12.617, 18.357], [3.306, -13.991, 18.244], [7.183, -15.461, 18.205], [-1.329, -8.328, 18.408], [6.385, -11.158, 18.313], [4.098, -18.311, 18.235], [-4.488, -11.143, 18.06], [-0.68, -6.008, 20.718], [-3.79, -8.876, 20.718], [0.097, -10.311, 20.718], [3.984, -11.745, 20.718], [7.871, -13.179, 20.718], [-3.012, -13.179, 20.718], [0.875, -14.614, 20.718], [4.762, -16.048, 20.718], [0.875, -7.92, 22.228], [-2.235, -10.789, 22.228], [1.652, -12.223, 22.228], [5.539, -13.658, 22.228], [9.426, -15.092, 22.228], [-1.458, -15.092, 22.228], [2.429, -16.526, 22.228], [6.316, -17.96, 22.228], [2.429, -9.833, 24.5], [-0.68, -12.701, 24.5], [3.207, -14.136, 24.5], [7.094, -15.57, 24.5], [-1.458, -8.398, 24.5], [6.316, -11.267, 24.5], [3.984, -18.439, 24.5], [-4.567, -11.267, 24.5], [-0.68, -6.008, 26.01], [-3.79, -8.876, 26.01], [0.097, -10.311, 26.01], [3.984, -11.745, 26.01], [7.871, -13.179, 26.01], [-3.012, -13.179, 26.01], [0.875, -14.614, 26.01], [4.762, -16.048, 26.01]]}, "notes_on_the_results": {"warnings": ["The film lies on a thinner slab than the surface energy is for, and wasn't tried on a thicker one."]}, "run_times": ["search of a film's placings with PET-MAD (174 atoms): 89 s on 16 vCPUs (AMD EPYC).", "r²SCAN+rVV10 relaxation of a slab, 5 runs (48 to 174 atoms): 59 to 837 s each on 16 vCPUs (AMD EPYC, Intel Xeon).", "r²SCAN+rVV10 levels of a slab (174 atoms): 125 s on 16 vCPUs (Intel Xeon)."]}